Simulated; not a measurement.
{"formula": "Mg3Ag2Au2", "space_group": "C2/m", "property": "plasma frequency and Fermi velocity", "method": {"name": "r²SCAN", "program": "The DFT code and BoltzTraP2 26.3.1", "known_error": "In our tests on 28 metals, its plasma frequencies missed the measured ones by 13% in the median and were mostly too high, most of all in the magnets Fe and FeSn, at 1.7 and 2.6 times the measured."}, "notes": ["BoltzTraP2 interpolated the bands from 1161 irreducible k-points. The sums over the Fermi surface are at 300 K, without spin–orbit coupling. The plasma frequency is Drude's, unscreened. All electrons are taken to have one mean free path λ, which isn't calculated. Correlations that make electrons heavier are left out."], "values": {"plasma_frequency_eV": 7.82, "rms_fermi_velocity_1e5_m_per_s": 12.2, "resistivity_times_mean_free_path_1e-16_ohm_m2": 10.1, "lowest_plasma_frequency_eV": 7.52, "highest_plasma_frequency_eV": 7.98, "resistivity_times_mean_free_path_along_best_axis_1e-16_ohm_m2": 9.71, "resistivity_times_mean_free_path_along_worst_axis_1e-16_ohm_m2": 10.8}, "structure": {"cell": {"a": 8.018, "b": 4.579, "c": 7.228, "beta": 110.82}, "sites": [["Mg", "2a", 0, 0, 0], ["Mg", "4i", 0.4211, 0, 0.2676], ["Ag", "4i", 0.1422, 0, 0.4281], ["Au", "4i", 0.2852, 0, 0.8511]], "relaxed_in": "r²SCAN", "starting_structure": "a calculated one from the Alexandria database"}, "ground_state": {"method": "r²SCAN", "program": "dft", "energy_above_hull_meV_per_atom": 40, "magnetic_order": "none"}, "notes_on_the_results": {"notes": ["The plasma frequency is 7.98 eV at 2° from a, 7.94 along b and 7.52 at 2° from the normal to the ab plane, with a root mean square of 7.82. On their own k-mesh, these sums have 0.28 states per eV and atom at the Fermi level.", "The resistivity times λ is 9.71 × 10⁻¹⁶ Ω m² at 4° from a, 9.80 along b and 10.8 at 4° from the normal to the ab plane, with a harmonic mean of 10.1."]}, "run_times": {"this_property": ["r²SCAN single point with band energies, 5 runs (7 atoms, 405 k-points): from 10 s (bands at 171 k-points) to 18 s (bands at 1,161 k-points) on 16 vCPUs (AMD EPYC), summing to 58 s.", "BoltzTraP2, band interpolation and Boltzmann transport, 3 runs (7 atoms, 5 bands): from 8 s (428 irreducible k-points) to 9 s (1,161 irreducible k-points) on 4 vCPUs (AMD EPYC), summing to 26 s.", "Together these used 17 vCPU-minutes."]}}